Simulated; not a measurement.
{"material": "GaN with Ca on 4.17% of the cation sites and Ta on 2.08% of the cation sites, stress-free", "series": ["GaN with 2 X on cation sites and 1 Ta on cation sites, in a cell of 48 formula units, stress-free: the element X changes", "GaN with 2 Ca on cation sites and 1 X on cation sites, in a cell of 48 formula units, stress-free: the element X changes", "GaN with 2n Ca on cation sites and n Ta on cation sites, in a cell of 48 formula units, stress-free: the number n changes"], "method": "Plane-wave PAW DFT in our DFT code, with static nuclei, in a neutral periodic cell of 48 formula units, Ga45Ca2TaN48. Structures were searched with the learned potential PET-MAD, which also proposed the steps, and relaxed on r²SCAN+rVV10's forces at the k-point (¼, ¼, ¼). Values in r²SCAN, PBEsol and LDA are each relaxed again in that functional, on its own lattice, and HSE06's are single points on the r²SCAN+rVV10 structures. Energies, gaps and charges are taken on four k-points that include Γ, after a search for lower electronic states, which also tries spin in the main method, and in the others if the gap is narrow. A gap is between the last filled and the first empty level there, a defect's included. The smooth cutoff is centred at 570 eV, or 510 eV in HSE06. The cell's size and c/a are free, and it keeps its hexagonal shape. The cations are in one fixed quasi-random arrangement. Coordinations are Hoppe's effective ones, with their weighted bond lengths. The dopants' and vacancies' sites aren't searched again in the reversed state, so it can differ in energy. Uniform reversal is a climbing elastic band on which the columns of atoms along c are held in step. The atoms are otherwise free. A barrier is its top over the starting state. That top wasn't tested for a second unstable direction, so a lower way may lie beside it. The polarisation is half the charge that a reversal moves along c, by Berry phases. Those phases, and the images' and the reversed state's energies, are at (¼, ¼, ¼). The steepest slope is the field along c at which the band's own path would run downhill throughout. Nothing is relaxed in a field, so it only estimates the intrinsic coercive field. Real films switch by nuclei and moving walls, at lower fields. The free path holds no atoms, and its barrier depends on the cell's size. It was searched with PET-MAD, on which its way between the saddles rests. The other methods have only the saddle that is highest in the main one.", "known_errors": ["The checks against measurements give mean differences, for r²SCAN+rVV10 unless another method is named. Our marks were set beforehand. A value's is in brackets, and changes between compositions or stresses have to be within 50% of their size, with 80% going the right way.", "The polarisation, against the remanent one of AlScN, AlBN, AlYN, AlGdN, GaScN and ZnMgO films: 7% off on 15 values (mark 10%); the changes are 37% off; 6 of 6 go the right way. This met our marks.", "The steepest slope of a uniform reversal's energy against its polarisation, in stress-free cells, against alloy films' coercive fields: 4.0 times as large on 9 values (mark 50%). This missed our marks. In clamped AlScN it's 6 times. Films switch by nuclei and moving walls.", "That slope's relative changes, against those of coercive fields: the changes are 39% off; 12 of 14 go the right way. This met our marks.", "Barriers have no measured values. Other dopants weren't checked, nor the effects of vacancies.", "VASP's r²SCAN+rVV10 differs by 1% on 6 barriers (of 228 meV per formula unit on average).", "In undoped crystals, on 24 barriers (of 409 meV per formula unit on average), the differences from the RPA are 3% for r²SCAN+rVV10, 4% for r²SCAN, 8% for PBEsol, 4% for LDA and 2% for HSE06.", "The free path is searched twice, the second time harder, and the lower sound one is kept. ", "Our DFT code warns that the Berry phases' mesh is coarse, but 2×2×4 k-points changed 7 polarisations by 0.2% at most.", "Another quasi-random arrangement of the dopants changed 12 uniform barriers by 4% on average, and 19 meV per formula unit at most."], "starting_state": {"r²SCAN+rVV10": {"a_A": 3.208, "c_A": 5.203, "c_over_a": 1.622, "mean_u": 0.3777, "least_and_most_buckling_of_a_column_A": [0.48, 0.69], "volume_per_cation_site_A3": 23.18, "by_element": {"Ga": {"coordination": 4.0, "bond_A": 1.947, "bader_charge_e": 1.66}, "Ca": {"coordination": 4.0, "bond_A": 2.236, "bader_charge_e": 1.44}, "Ta": {"coordination": 4.0, "bond_A": 1.948, "bader_charge_e": 2.52}, "N": {"coordination": 3.9, "bond_A": 1.951, "bader_charge_e": -1.67}}}, "gap_eV": {"r²SCAN+rVV10": 2.16, "HSE06": 3.09}}, "uniform_reversal": {"by the layered hexagonal structure": {"motion": "Each buckled layer flattens, and buckles the other way.", "barrier_meV_per_formula_unit": {"r²SCAN+rVV10": 425.3, "r²SCAN": 432.5, "PBEsol": 402.6, "LDA": 416.8, "HSE06": 428.6}, "polarisation_uC_per_cm2": {"r²SCAN+rVV10": 130.9, "r²SCAN": 130.3, "PBEsol": 130.6, "LDA": 133.3}, "steepest_slope_as_a_field_there_and_back_MV_per_cm": {"r²SCAN+rVV10": [37.5, 37.4], "r²SCAN": [36.8, 36.8], "PBEsol": [35.7, 35.6], "LDA": [37.0, 37.0]}, "reversed_state's_energy_meV_per_formula_unit": {"r²SCAN+rVV10": 0.8, "r²SCAN": 0.7, "PBEsol": 0.7, "LDA": 0.9}, "r²SCAN+rVV10": {"anions'_mean_travel_against_the_cations_A": 1.272, "effective_charge_of_an_anion_over_that_travel_e": -2.98, "images": {"charge_switched_uC_per_cm2": [0.0, 6.3, 17.1, 34.9, 61.2, 94.3, 131.1, 167.3, 200.2, 226.7, 244.6, 255.5, 261.9], "energy_meV_per_formula_unit": [0.0, 21.0, 79.3, 168.1, 280.5, 383.4, 425.7, 384.7, 282.9, 170.2, 80.6, 21.8, 0.8], "largest_force_left_eV_per_A": 0.08}}, "top": {"r²SCAN+rVV10": {"a_A": 3.339, "c_A": 4.683, "c_over_a": 1.403, "mean_u": 0.5, "least_and_most_buckling_of_a_column_A": [0.0, 0.0], "volume_per_cation_site_A3": 22.6, "by_element": {"Ga": {"coordination": 3.6, "bond_A": 1.95, "bader_charge_e": 1.7}, "Ca": {"coordination": 4.6, "bond_A": 2.242, "bader_charge_e": 1.42}, "Ta": {"coordination": 4.2, "bond_A": 1.986, "bader_charge_e": 2.56}, "N": {"coordination": 3.6, "bond_A": 1.955, "bader_charge_e": -1.7}}}, "gap_eV": {"r²SCAN+rVV10": 1.79, "HSE06": 2.61}}}}, "lowest_free_path_found": {"search": "PET-MAD relaxed 10 paths, towards 1 reversed state. The one that was kept, by its r²SCAN+rVV10 top, began as the route by the layered hexagonal structure, taken by single columns. It has 20 high summits in PET-MAD, of which r²SCAN+rVV10 refined 1.", "barrier_meV_per_formula_unit": {"r²SCAN+rVV10": 112.7, "r²SCAN": 106.3, "PBEsol": 105.2, "LDA": 113.0, "HSE06": 102.6}, "r²SCAN+rVV10": {"barrier_eV_per_cell": 5.41, "barrier_over_the_lowest_uniform_one": 0.26, "columns_at_the_top": {"under a fifth of the way": 14, "on their way": 1, "over four fifths of the way": 9}}, "top": {"r²SCAN+rVV10": {"a_A": 3.219, "c_A": 5.3, "c_over_a": 1.647, "mean_u": 0.4764, "least_and_most_buckling_of_a_column_A": [-0.71, 0.72], "volume_per_cation_site_A3": 23.77, "by_element": {"Ga": {"coordination": 3.9, "bond_A": 1.944, "bader_charge_e": 1.66}, "Ca": {"coordination": 4.0, "bond_A": 2.227, "bader_charge_e": 1.45}, "Ta": {"coordination": 4.0, "bond_A": 1.947, "bader_charge_e": 2.52}, "N": {"coordination": 3.8, "bond_A": 1.948, "bader_charge_e": -1.67}}}, "gap_eV": {"r²SCAN+rVV10": 1.94, "HSE06": 2.81}}}, "changes": {"from": "GaN, stress-free", "the barrier to uniform reversal by the layered hexagonal structure, in meV per formula unit": {"r²SCAN+rVV10": -64.9, "r²SCAN": -62.9, "PBEsol": -65.5, "LDA": -70.2, "HSE06": -61.1, "methods_agree_on_the_sign": "yes"}, "the barrier on the lowest free path found, in meV per formula unit": {"r²SCAN+rVV10": -13.5, "r²SCAN": -13.7, "PBEsol": -13.3, "LDA": -13.6, "HSE06": -13.8, "methods_agree_on_the_sign": "yes"}, "the polarisation that reverses by the layered hexagonal structure, in μC/cm²": {"r²SCAN+rVV10": -3.3, "r²SCAN": -3.2, "PBEsol": -3.1, "LDA": -3.3, "methods_agree_on_the_sign": "yes"}}, "r²SCAN+rVV10_structure_at_the_top_by_the_layered_hexagonal_structure": {"cell_A": [[10.016, 0.0, 0.0], [0.0, 11.565, 0.0], [0.0, 0.0, 9.365]], "fractional_positions": {"Ga": "0.0026 0.0013 0.9724; 0.1683 0.2502 0.9719; 0.0010 0.1682 0.2170; 0.1674 0.4177 0.2174; 0.9963 0.0017 0.4664; 0.1639 0.2573 0.4672; 0.0006 0.1688 0.7219; 0.1613 0.4172 0.7212; 0.9995 0.4988 0.9735; 0.1660 0.7526 0.9717; 0.0022 0.6651 0.2167; 0.1653 0.9163 0.2260; 0.9963 0.4987 0.4654; 0.1609 0.7456 0.4673; 0.0020 0.6634 0.7221; 0.1625 0.9167 0.7127; 0.3321 0.9996 0.9709; 0.4990 0.2466 0.9637; 0.3338 0.1690 0.2248; 0.4979 0.4144 0.2182; 0.5032 0.2536 0.4749; 0.3300 0.1623 0.7142; 0.3322 0.5014 0.9642; 0.4977 0.7518 0.9572; 0.3301 0.6649 0.2189; 0.4994 0.9175 0.2257; 0.3316 0.5011 0.4741; 0.5025 0.7450 0.4826; 0.3252 0.6707 0.7198; 0.5013 0.9184 0.7134; 0.6658 0.9979 0.9727; 0.8326 0.2480 0.9720; 0.6649 0.1660 0.2165; 0.8336 0.4133 0.2170; 0.6718 0.9984 0.4664; 0.8326 0.2475 0.4668; 0.6692 0.1596 0.7223; 0.8397 0.4142 0.7219; 0.6679 0.4990 0.9511; 0.8371 0.7524 0.9593; 0.8356 0.9201 0.2164; 0.6710 0.4987 0.4880; 0.8372 0.7531 0.4796; 0.6728 0.6726 0.7202; 0.8373 0.9207 0.7222", "Ca": "0.3330 0.0008 0.4685; 0.4972 0.4147 0.7200", "Ta": "0.6676 0.6657 0.2182", "N": "0.0003 0.0029 0.2159; 0.1653 0.2513 0.2160; 0.0009 0.1676 0.4714; 0.1622 0.4218 0.4639; 0.9999 0.0030 0.7229; 0.1665 0.2518 0.7230; 0.9998 0.1680 0.9675; 0.1667 0.4176 0.9747; 0.9980 0.5000 0.2148; 0.1655 0.7485 0.2166; 0.9954 0.6627 0.4696; 0.1451 0.9055 0.4650; 0.9986 0.4991 0.7241; 0.1617 0.7526 0.7224; 0.9991 0.6664 0.9692; 0.1652 0.9165 0.9740; 0.3335 0.9997 0.2113; 0.5012 0.2495 0.2154; 0.3321 0.1895 0.4667; 0.5046 0.4215 0.4601; 0.3302 0.9952 0.7284; 0.5012 0.2272 0.7229; 0.3320 0.1663 0.9728; 0.5011 0.4180 0.9780; 0.3334 0.5006 0.2216; 0.4992 0.7482 0.2185; 0.3331 0.6692 0.4665; 0.5209 0.9042 0.4703; 0.3119 0.5111 0.7170; 0.5017 0.7470 0.7204; 0.3336 0.6686 0.9722; 0.5002 0.9149 0.9689; 0.6666 0.9985 0.2151; 0.8333 0.2481 0.2203; 0.6668 0.1642 0.4658; 0.8325 0.4141 0.4637; 0.6708 0.9952 0.7242; 0.8317 0.2497 0.7185; 0.6680 0.1645 0.9731; 0.8319 0.4152 0.9752; 0.6677 0.5001 0.2172; 0.8359 0.7507 0.2192; 0.6718 0.6644 0.4563; 0.8347 0.9165 0.4638; 0.6883 0.5125 0.7217; 0.8370 0.7542 0.7194; 0.6681 0.6683 0.9820; 0.8351 0.9161 0.9749"}}, "run_times": ["one route's r²SCAN+rVV10 relaxations and elastic bands in our DFT code, with starts and steps from PET-MAD (96 atoms): 788 s on 8 vCPUs (AMD EPYC).", "a search for paths with PET-MAD, and its r²SCAN+rVV10 saddles in our DFT code, 2 runs (96 atoms): 2,486 to 3,476 s each on 16 vCPUs (Intel Xeon).", "r²SCAN+rVV10 single points in our DFT code, with a search for lower electronic states and Bader charges (96 atoms): 618 s on 8 vCPUs (AMD EPYC).", "the phases, bands and saddle relaxed again in r²SCAN, in our DFT code, with steps from PET-MAD (96 atoms): 662 s on 8 vCPUs (Intel Xeon).", "r²SCAN single points in our DFT code, with a search for lower electronic states (96 atoms): 371 s on 8 vCPUs (AMD EPYC).", "the phases, bands and saddle relaxed again in PBEsol, in our DFT code, with steps from PET-MAD (96 atoms): 382 s on 8 vCPUs (Intel Xeon).", "PBEsol single points in our DFT code, with a search for lower electronic states (96 atoms): 399 s on 8 vCPUs (Intel Xeon).", "the phases, bands and saddle relaxed again in LDA, in our DFT code, with steps from PET-MAD (96 atoms): 1,057 s on 8 vCPUs (Intel Xeon).", "LDA single points in our DFT code, with a search for lower electronic states (96 atoms): 341 s on 8 vCPUs (Intel Xeon).", "HSE06 single points in our DFT code, with a search for lower electronic states (96 atoms): 2,026 s on 16 vCPUs (AMD EPYC).", "r²SCAN+rVV10 single points in our DFT code, with a search for lower electronic states and Berry phases (96 atoms): 1,266 s on 8 vCPUs (Intel Xeon).", "r²SCAN single points in our DFT code, with a search for lower electronic states and Berry phases (96 atoms): 500 s on 8 vCPUs (AMD EPYC).", "PBEsol single points in our DFT code, with a search for lower electronic states and Berry phases (96 atoms): 305 s on 8 vCPUs (Intel Xeon).", "LDA single points in our DFT code, with a search for lower electronic states and Berry phases (96 atoms): 295 s on 8 vCPUs (Intel Xeon)."]}